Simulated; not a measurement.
{"formula": "CsRb2CrH6", "space_group": "Fm-3m", "property": "relaxed structure and formation energy", "method": {"name": "r²SCAN", "program": "dft", "known_error": "On compounds other than oxides and halides in our tests, it missed measured formation enthalpies by 0.06 eV per atom and volumes by 1.6% on average. Its competing phases and elements may have used any of our builds. Put on one zero, their energies agreed within 0.13 meV per atom in nine of ten, but about one magnetic run in fifty ended in another state."}, "notes": ["A learned potential took the relaxation's first steps, and DFT finished it. No distortion of lower symmetry was looked for, except any that an order of spins or orbitals brings, so the crystal may be unstable against one.", "The hull is built from a list of measured and predicted phases of these elements, in the same method. Most of those were relaxed by a learned potential and then loosely by DFT, which in a few left the potential's cell as it was.", "In our tests the cohesive energies of 22 transition metals missed by 0.4 eV per atom on average, and a compound carries its elements' errors in proportion.", "The formation energy leaves out zero-point energy, which matters with so much hydrogen.", "The formation energy is relative to bcc Cs, bcc Rb, antiferromagnetic bcc Cr and H₂ molecules.", "Our list of phases has no other structure of this formula, so none was compared.", "Its gap is called direct or indirect in the zone of the magnetic cell, which is twice as large as the crystal's primitive cell and folds its bands.", "r²SCAN can choose the wrong magnetic order, or give one to a crystal that really has none."], "caution": "Some of these results are doubtful; see the notes after them.", "structure": {"cell": {"a": 9.052}, "sites": [["Cs", "4a", 0, 0, 0], ["Rb", "8c", 0.25, 0.25, 0.25], ["Cr", "4b", 0.5, 0.5, 0.5], ["H", "24e", 0.3081, 0, 0]], "relaxed_in": "r²SCAN", "before_relaxation": {"source": "a calculated one from the Alexandria database", "space_group": "Pmmn", "origin_choice": 2, "cell": {"a": 6.335, "b": 9.042, "c": 6.474}, "sites": [["Cs", "2a", 0.25, 0.25, 0.2369], ["Rb", "4e", 0.25, 0.0044, 0.7404], ["Cr", "2b", 0.25, 0.75, 0.2597], ["H", "4e", 0.25, 0.5576, 0.2632], ["H", "4f", 0.5549, 0.25, 0.5505], ["H", "4f", 0.5553, 0.25, 0.9295]]}}, "values": {"formation_energy_eV_per_atom": -0.253, "energy_above_hull_meV_per_atom": 35, "cohesive_energy_eV_per_atom": 2.22, "band_gap_eV": 2.85, "gap_is_direct": true, "least_direct_gap_eV": 2.85, "density_g_per_cm3": 3.24, "volume_Å3_per_atom": 18.54, "magnetic_order": "antiferromagnetic", "kind_of_order_is_decided_in_this_method": true, "net_moment_μB_per_formula_unit": 0.0, "dimensions_of_bonding": 3, "is_polar": false, "nearest_neighbours_Å": {"Cr–H": 1.74, "Cs–H": 2.79, "Rb–H": 3.24}, "neighbours": {"Cs": "6 H at 2.79 Å [CsH₆ octahedron]", "Rb": "12 H at 3.24 Å [distorted RbH₁₂ cuboctahedron]", "Cr": "6 H at 1.74 Å [CrH₆ octahedron]", "H": "1 Cr at 1.74 Å, 1 Cs at 2.79 Å and 4 Rb at 3.24 Å"}, "shortest_distances_of_other_pairs_Å": {"Cs–Rb": 3.92, "Rb–Cr": 3.92}, "lowest_mixture_of_other_formulas": [{"formula": "Rb3CrH6", "space_group": "Fm-3m", "share_of_atoms": 0.5, "formation_energy_eV_per_atom": -0.279, "structure_is_from": "Alexandria"}, {"formula": "Cs2RbCrH6", "space_group": "Fm-3m", "share_of_atoms": 0.5, "formation_energy_eV_per_atom": -0.295, "structure_is_from": "OQMD"}], "energy_above_that_mixture_meV_per_atom": 35}, "notes_on_the_results": {"notes": ["The crystal's relaxation began in space group Pmmn with 20 atoms in the primitive cell, and ended within 0.03 Å of the higher symmetry of space group Fm-3m.", "Without a U, the gap in r²SCAN of a compound with moments on an open d shell can be several times too narrow."]}, "run_times": {"relaxation_and_ground_state": ["The learned potential PET-OMat, first guess at the structure, which DFT may not use (20 atoms): 12 s on 4 vCPUs (AMD EPYC).", "r²SCAN single point, 6 runs (20 atoms): from 7 s to 18 s (both of those: 24 k-points, spin-polarised, light settings) on 4 vCPUs, summing to 64 s.", "r²SCAN single point, 7 runs (spin-polarised): from 5 s (40 atoms, 12 k-points, light settings) to 12 s (20 atoms, 96 k-points) on 16 vCPUs, summing to 54 s.", "r²SCAN relaxation, 6 runs (spin-polarised): from 7 s (20 atoms, 24 k-points, 2 steps) to 42 s (40 atoms, 48 k-points, 2 steps) on 16 vCPUs, summing to 1.9 min.", "r²SCAN single point with band energies, 2 runs (20 atoms, 96 k-points, spin-polarised): 9 s (bands at 17 k-points) and 26 s (bands at 83 k-points) on 16 vCPUs.", "Together these used 59 vCPU-minutes."]}}